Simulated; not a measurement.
{"formula": "C2F4", "space_group": "P2_1/c", "property": "refractive index and optical absorption", "method": {"name": "r²SCAN+rVV10 by independent particles, moved to HSE06's gap, without excitons, local fields, phonons or spin–orbit coupling", "program": "dft", "known_error": "In our tests on three crystals of molecules or rare-gas atoms the refractive index was 6 to 9% too high, partly because their relaxed cells are denser than the measured ones."}, "notes": ["Local fields, which are strong in a molecule or a molecular ion, would lower the index most along its bonds, and can halve the birefringence.", "The onsets rest on HSE06's gap, which is too narrow in such crystals, and leave out excitons, which lower a real edge and so take back much of that error, or reverse it. In our two tests, that gap lay 0.3 and 0.4 eV above the measured edge of absorption.", "The remaining notes are on the crystal's structure and ground state.", "In a crystal of molecules, the gap in r²SCAN+rVV10 was typically 35 to 45% narrower than by G₀W₀ in our tests."], "structure": {"cell": {"a": 4.345, "b": 5.9, "c": 6.163, "beta": 117.75}, "sites": [["C", "4e", 0.1196, 0.0299, 0.1107], ["F", "4e", 0.0987, 0.5178, 0.8121], ["F", "4e", 0.4017, 0.1445, 0.1523]], "relaxed_in": "r²SCAN+rVV10", "starting_structure": "a calculated one from the Materials Cloud three-dimensional crystals database, as copied in the data set Massive Atomic Diversity"}, "values": {"refractive_index_at_long_wavelengths": 1.48, "electronic_permittivity": 2.19, "refractive_index_at_589_nm": 1.49, "refractive_index_at_589_nm_by_polarisation": {"along b": 1.39, "at 14° from a": 1.45, "at 42° from c": 1.63}, "birefringence_at_long_wavelengths": 0.214, "birefringence_at_589_nm": 0.231, "abbe_number": 54, "onset_of_direct_absorption_at_1_per_μm_eV": 6.96, "onset_above_band_gap_eV": 0.33, "onset_of_direct_absorption_at_10_per_μm_eV": 7.07, "direct_absorption_at_589_nm_per_μm": 0, "efficiency_of_an_ideal_solar_cell_0.5_μm_thick_by_direct_absorption_percent": 0.0}, "ground_state": {"method": "r²SCAN+rVV10", "program": "dft", "energy_above_hull_meV_per_atom": 428, "magnetic_order": "none"}, "notes_on_the_results": {"notes": ["Every transition is moved up by 1.16 eV, which makes the least direct gap 6.63 eV, as in HSE06. That is also its band gap.", "The transition across r²SCAN+rVV10's least direct gap, at Γ, is weak: its Kane energy 2|p|²/m is 0.03 eV, as a mean over polarisations. The first transition at that point whose mean Kane energy is 1 eV or more lies 0.43 eV higher.", "Direct absorption that is under 1 per μm, but can still matter in a thick piece, begins at the least direct gap of 6.63 eV.", "Some polarisation reaches 1 per μm at 6.86 eV, and at 7.17 eV all of them do, a spread of 0.30 eV.", "Up to 14 eV, the mean ε₂, smoothed, has peaks of 6.7 at 7.5 eV, 0.25 at 10.2 eV and 3.5 at 12.9 eV.", "The remaining notes are on the crystal's structure and ground state.", "Another structure of this formula, one from the Materials Project in space group P-1, made of separate C₃F₆ molecules, lies 155 meV per atom below the crystal."]}, "run_times": {"this_property": ["HSE06 single point (12 atoms, 40 k-points): 8 s on 16 vCPUs (AMD EPYC).", "r²SCAN+rVV10 single point with independent-particle optics, 2 runs (12 atoms, 120 k-points): 11 s (1 k-point for the optics, 22 empty bands) and 5.0 min (33 empty bands) on 4 vCPUs (AMD EPYC).", "Together these used 23 vCPU-minutes."]}}